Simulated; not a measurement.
{"formula": "LiMnNpO6", "space_group": "P4_2nm", "property": "band gap", "method": {"name": "HSE06, without phonons or spin–orbit coupling, but for the values that name the coupling", "program": "dft", "known_error": "In our tests on 44 magnetic insulators of 3d metals, HSE06 missed the measured gap, mostly an edge of absorption, by 0.7 eV on average, and was usually too wide."}, "notes": ["HSE06's band edges were sought on its k-mesh, at points where the ground state's bands lie at or near their edges, and where its own levels pointed to a narrower gap. So a place that symmetry doesn't fix is usually taken from those bands, and is only rough.", "That is with the moments along c, and is only an estimate, since a magnet's band edges may be other states in the two methods.", "Coordinates of k are in the reciprocal axes of the conventional cell.", "The remaining notes are on the crystal's structure and ground state.", "r²SCAN can choose the wrong magnetic order, or give one to a crystal that really has none."], "values": {"band_gap_eV": 2.38, "gap_type": "indirect", "valence_top_at": "Γ", "conduction_bottom_at": "A", "least_direct_gap_eV": 2.63, "least_direct_gap_at": "near k = (0.2, 0.2, 0)", "band_gap_with_spin_orbit_eV": 2.19}, "structure": {"cell": {"a": 4.659, "c": 9.045}, "sites": [["Li", "2a", 0, 0, 0], ["Mn", "2a", 0, 0, 0.3266], ["Np", "2a", 0, 0, 0.6645], ["O", "4c", 0.1839, 0.1839, 0.4882], ["O", "4c", 0.1927, 0.1927, 0.1757], ["O", "4c", 0.2092, 0.2092, 0.8247]], "relaxed_in": "r²SCAN", "starting_structure": "a calculated one from the Alexandria database"}, "ground_state": {"method": "r²SCAN", "program": "dft", "energy_above_hull_meV_per_atom": 99, "band_gap_eV": 1.05, "band_gap_with_spin_orbit_eV": 0.86, "magnetic_order": "antiferromagnetic"}, "notes_on_the_results": {"notes": ["The gap with spin–orbit coupling is HSE06's, less the 0.19 eV that the coupling takes from the gap in r²SCAN on this structure."]}, "run_times": {"this_property": ["HSE06 single point with band energies (18 atoms, 75 k-points, bands at 7 k-points, spin-polarised): 10 min on 16 vCPUs (Intel Xeon)."]}}